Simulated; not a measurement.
{"material": "amorphous SiO₂/largely crystalline HfO₂ with an oxide layer of 75% Ga and 25% W", "family": "dipole layers between amorphous silica and largely crystalline hafnia", "design": {"dopant": "W", "codopant": "Ga", "share": 75}, "added_cations_1e14_per_cm2": {"Ga": 5.44, "W": 1.81}, "method": "Learned potentials made this structure. NEP89 quenched the two films, and PET-MAD relaxed them, and then, with every mass set to 25 u, melted the middle of the stack at 5000 K, held it at 3200 K for 4.5 ps, cooled it to 1400 K in 9 ps and then to 100 K, and relaxed it. r²SCAN at 500 eV (PAW, Γ point, dipole correction) then relaxed it for up to 12 steps, towards 0.12 eV/Å. Atoms tagged 0 stayed where the potentials put them, and those tagged 2 moved as one body. The undoped stacks' and crystalline oxides' values were calculated beforehand in the DFT code, with the same PAW files. A threshold shift is the vacuum step of a blank, which is the same stack with a layer of HfO₂, less this stack's.", "check_against_measurements": "This method missed its check: for six elements, differences between mean shifts were 0.32 V off, where 0.25 was allowed and predicting no change gives 0.44. That supports a large change's direction, and not its size. The other quantities are unchecked. No measured shift was compared for Ga. No measured shift was compared for W.", "limits": "There is no silicon channel, gate metal or fixed charge, and the layer was put at the interface by hand. The potentials have no explicit long-range electrostatics. PET-MAD's energies favour large dipoles more than r²SCAN's do, so it probably exaggerates differences between layers. The slab's free faces can set its gap. The melt's height is fixed by an assumed volume for each oxide, which the added thickness mostly repeats.", "note": "This is one small glass. Its step scatters from glass to glass by 0.6 to 1.2 V, depending on the layer, so only the mean of many is a prediction. A state's shares are as the DFT code divides it among the atoms, and another division would give other shares.", "zero_of_the_shifts": "The blank only adds HfO₂ to HfO₂, which should shift nothing, yet its vacuum step lies 0.26 ± 0.05 V from that of the stack with no layer, for an unknown cause. So the zero of these shifts is unsure by about that much, and those from the blank were mostly more negative than the measured ones.", "threshold_shift_of_all_cells_V": {"mean": 0.185, "standard_error": 0.071, "cells": 127, "mean_from_the_stack_with_no_layer": 0.453}, "r2SCAN": {"vacuum_step_hafnia_less_silica_eV": -1.155, "slab_gap_eV": 2.855, "highest_filled_state_shares": {"Si": 0.0, "O": 0.95, "Hf": 0.05, "Ga": 0.0, "W": 0.0}, "lowest_empty_state_shares": {"Si": 0.01, "O": 0.38, "Hf": 0.03, "Ga": 0.03, "W": 0.55}, "threshold_shift_V": 0.194, "largest_force_left_eV_per_angstrom": 0.117, "dopants": {"Ga": {"effective_coordination_number": 4.26, "oxygen_bond_angstrom": 1.894, "share_of_its_oxygens_on_Si": 0.3, "share_of_its_oxygens_on_Hf": 0.55}, "W": {"effective_coordination_number": 4.39, "oxygen_bond_angstrom": 1.848, "share_of_its_oxygens_on_Si": 0.1, "share_of_its_oxygens_on_Hf": 0.6}}, "Si_O_Si_bridges": 44, "oxygens_on_one_Si": 8, "O_O_bonds": 0}, "structure_from_the_learned_potentials": {"cell_angstrom": [10.5, 10.5, 29.0], "elements": "Si O Si O O Si Si O Si O O O O Si O Si O O O O Si O Si O O Si Si Si O O O O Si O O Si O O O Si O O O Si O Si O O O O O O O Si Si O O O O O O O Si Si Si O Si O O Si O O Hf Hf Hf Hf Hf O O O Hf Hf O Hf Hf O O O O O O Hf O O O O O O Hf Hf O Hf O O O O O O Hf O O O Hf O Hf O Hf Hf O O O O O Hf O Hf O O O O O Hf Hf O Hf Hf O O O O O O O O O O O Ga W O Ga Ga Ga O O O O Ga O O O O O O Ga O W", "tags": "11110010100100000000010111100001010100101010001010110011000111111111001122212222211122112112121211111212111212122212112122121212122112212111212211111111111111111111111", "positions_angstrom": [[6.903, 4.742, 9.095], [2.314, 3.445, 14.369], [0.907, 0.725, 12.044], [1.994, 10.414, 12.954], [0.617, 8.298, 5.76], [5.634, 7.336, 8.441], [4.605, 3.425, 10.539], [6.863, 6.361, 8.89], [6.683, 8.859, 12.077], [8.092, 10.269, 7.836], [0.619, 5.64, 5.896], [4.838, 7.936, 9.612], [3.835, 1.949, 5.27], [0.667, 4.243, 6.726], [4.625, 6.351, 7.615], [8.202, 0.136, 6.242], [4.425, 3.103, 7.511], [7.179, 9.641, 5.43], [0.771, 4.534, 8.324], [8.822, 2.155, 8.471], [4.677, 1.736, 8.35], [5.378, 4.342, 9.455], [8.435, 2.931, 7.104], [2.588, 9.094, 10.008], [6.911, 4.552, 13.127], [2.773, 5.795, 11.53], [0.783, 2.965, 13.866], [1.352, 7.004, 6.356], [7.817, 1.752, 6.119], [5.42, 7.312, 5.268], [9.778, 3.491, 6.404], [10.389, 8.754, 10.225], [3.579, 0.453, 5.913], [5.694, 2.85, 11.582], [2.006, 3.444, 6.293], [3.921, 8.497, 10.758], [9.753, 10.49, 5.762], [1.272, 7.04, 7.989], [3.565, 7.204, 11.669], [5.799, 8.831, 5.835], [5.152, 9.279, 11.57], [2.869, 7.014, 5.807], [1.005, 2.31, 12.385], [7.788, 0.97, 8.885], [6.238, 1.427, 8.674], [0.658, 9.84, 6.258], [7.676, 4.261, 10.485], [2.009, 0.063, 5.703], [9.72, 6.395, 9.743], [0.725, 9.852, 7.867], [8.096, 0.508, 10.375], [7.333, 10.222, 12.678], [3.978, 0.544, 7.491], [3.627, 3.347, 6.116], [9.442, 7.584, 10.892], [1.048, 0.538, 10.415], [5.976, 8.555, 7.428], [4.214, 4.76, 5.517], [7.401, 4.099, 7.627], [2.092, 5.681, 12.996], [6.299, 7.895, 13.396], [3.97, 2.124, 9.781], [7.141, 3.546, 11.896], [0.683, 5.978, 9.105], [8.374, 0.749, 11.954], [3.588, 4.426, 11.296], [1.073, 9.656, 9.534], [8.127, 2.308, 12.302], [4.566, 9.791, 5.352], [4.319, 6.324, 6.012], [9.855, 0.288, 12.403], [1.679, 5.937, 10.369], [6.824, 4.457, 22.2], [9.411, 2.704, 23.298], [4.161, 9.706, 23.291], [6.14, 0.845, 16.384], [9.413, 9.704, 23.296], [8.264, 0.957, 23.724], [5.414, 6.205, 21.715], [2.693, 6.206, 21.911], [1.577, 4.457, 22.202], [2.553, 4.766, 18.39], [1.185, 6.347, 18.001], [10.486, 2.605, 19.285], [9.41, 6.203, 23.298], [5.455, 4.46, 23.675], [9.06, 8.984, 16.796], [7.448, 4.739, 15.919], [0.204, 7.959, 23.664], [3.701, 6.609, 18.759], [6.524, 9.843, 17.836], [1.577, 7.957, 22.195], [4.056, 1.137, 19.923], [8.263, 4.457, 23.726], [2.926, 0.878, 15.995], [0.204, 4.452, 23.672], [1.24, 4.611, 20.005], [1.454, 0.769, 20.004], [0.215, 7.709, 16.578], [2.782, 0.921, 18.354], [4.244, 4.243, 19.29], [6.826, 7.952, 22.196], [3.125, 4.43, 16.467], [2.69, 2.709, 21.914], [6.622, 0.978, 20.084], [6.108, 7.595, 16.351], [4.632, 5.932, 14.687], [0.166, 2.699, 21.716], [5.527, 2.637, 19.569], [7.945, 6.203, 21.904], [9.604, 3.366, 17.371], [5.411, 2.715, 21.715], [6.827, 0.957, 22.196], [2.69, 9.708, 21.903], [5.392, 9.955, 19.589], [5.453, 0.958, 23.663], [10.426, 9.912, 19.54], [5.465, 5.986, 19.628], [8.264, 7.95, 23.724], [0.616, 9.428, 15.333], [7.94, 2.708, 21.91], [3.014, 7.96, 23.721], [9.36, 1.049, 19.806], [4.161, 2.708, 23.301], [1.3, 7.928, 20.161], [1.575, 0.956, 22.197], [3.654, 9.481, 18.602], [3.014, 0.955, 23.722], [7.001, 3.212, 18.064], [0.163, 9.708, 21.711], [5.454, 7.957, 23.667], [9.9, 0.475, 16.083], [7.689, 7.98, 18.002], [3.013, 4.46, 23.732], [4.162, 6.207, 23.3], [10.329, 6.247, 19.589], [5.413, 9.702, 21.708], [9.214, 4.579, 19.407], [9.194, 6.44, 17.394], [6.526, 4.38, 20.218], [0.17, 6.202, 21.717], [10.31, 4.246, 13.784], [0.204, 0.952, 23.67], [7.937, 9.704, 21.914], [1.922, 2.792, 18.316], [5.602, 9.847, 15.128], [9.185, 8.124, 19.453], [3.457, 2.677, 15.669], [8.173, 4.464, 17.558], [6.291, 8.013, 19.833], [0.279, 5.956, 13.462], [2.519, 8.009, 18.775], [5.999, 4.459, 14.699], [0.253, 1.808, 14.882], [5.279, 2.769, 15.235], [7.847, 8.107, 11.149], [3.436, 8.471, 14.953], [2.258, 10.055, 14.736], [1.072, 6.46, 15.147], [0.291, 0.851, 17.796], [4.788, 1.673, 17.7], [6.973, 6.014, 18.299], [9.946, 7.086, 12.35], [8.005, 1.097, 16.038], [2.748, 5.387, 14.827], [1.15, 8.95, 17.884], [5.226, 8.062, 14.904]]}, "structure_after_r2SCAN": {"cell_angstrom": [10.5, 10.5, 29.0], "elements": "Si O Si O O Si Si O Si O O O O Si O Si O O O O Si O Si O O Si Si Si O O O O Si O O Si O O O Si O O O Si O Si O O O O O O O Si Si O O O O O O O Si Si Si O Si O O Si O O Hf Hf Hf Hf Hf O O O Hf Hf O Hf Hf O O O O O O Hf O O O O O O Hf Hf O Hf O O O O O O Hf O O O Hf O Hf O Hf Hf O O O O O Hf O Hf O O O O O Hf Hf O Hf Hf O O O O O O O O O O O Ga W O Ga Ga Ga O O O O Ga O O O O O O Ga O W", "tags": "11110010100100000000010111100001010100101010001010110011000111111111001122212222211122112112121211111212111212122212112122121212122112212111212211111111111111111111111", "positions_angstrom": [[6.9, 4.744, 9.07], [2.15, 3.547, 14.28], [0.867, 0.849, 11.887], [1.974, 10.528, 12.739], [0.617, 8.298, 5.76], [5.634, 7.336, 8.441], [4.594, 3.458, 10.521], [6.863, 6.361, 8.89], [6.651, 8.942, 11.963], [8.092, 10.269, 7.836], [0.619, 5.64, 5.896], [4.799, 7.869, 9.618], [3.835, 1.949, 5.27], [0.667, 4.243, 6.726], [4.625, 6.351, 7.615], [8.202, 0.136, 6.242], [4.425, 3.103, 7.511], [7.179, 9.641, 5.43], [0.771, 4.534, 8.324], [8.822, 2.155, 8.471], [4.677, 1.736, 8.35], [5.378, 4.354, 9.431], [8.435, 2.931, 7.104], [2.58, 9.17, 9.95], [6.866, 4.7, 12.929], [2.782, 5.878, 11.473], [0.672, 3.072, 13.674], [1.352, 7.004, 6.356], [7.817, 1.752, 6.119], [5.42, 7.312, 5.268], [9.778, 3.491, 6.404], [10.374, 8.804, 10.172], [3.579, 0.453, 5.913], [5.692, 2.856, 11.536], [2.006, 3.444, 6.293], [3.898, 8.573, 10.704], [9.753, 10.49, 5.762], [1.272, 7.04, 7.989], [3.508, 7.322, 11.67], [5.799, 8.831, 5.835], [5.134, 9.414, 11.435], [2.869, 7.014, 5.807], [0.965, 2.437, 12.194], [7.788, 0.97, 8.885], [6.238, 1.427, 8.674], [0.658, 9.84, 6.258], [7.707, 4.226, 10.405], [2.009, 0.063, 5.703], [9.704, 6.429, 9.688], [0.725, 9.852, 7.867], [8.065, 0.521, 10.369], [7.335, 10.25, 12.647], [3.978, 0.544, 7.491], [3.627, 3.347, 6.116], [9.38, 7.656, 10.786], [0.988, 0.625, 10.273], [5.976, 8.555, 7.428], [4.214, 4.76, 5.517], [7.401, 4.099, 7.627], [1.996, 5.744, 12.874], [6.21, 7.962, 13.231], [3.954, 2.152, 9.77], [7.133, 3.58, 11.82], [0.67, 5.987, 9.084], [8.352, 0.802, 11.931], [3.638, 4.521, 11.289], [1.058, 9.7, 9.493], [8.1, 2.352, 12.29], [4.566, 9.791, 5.352], [4.319, 6.324, 6.012], [9.849, 0.369, 12.32], [1.689, 5.979, 10.317], [6.484, 4.707, 21.821], [9.071, 2.954, 22.919], [3.821, 9.956, 22.912], [5.895, 1.055, 15.974], [9.073, 9.953, 22.917], [7.924, 1.207, 23.345], [5.075, 6.454, 21.336], [2.353, 6.456, 21.532], [1.237, 4.707, 21.823], [2.261, 4.984, 18.084], [0.92, 6.571, 17.68], [10.195, 2.805, 18.939], [9.07, 6.452, 22.919], [5.115, 4.709, 23.296], [8.76, 9.155, 16.432], [7.249, 5.005, 15.629], [-0.136, 8.208, 23.285], [3.417, 6.848, 18.381], [6.206, 10.127, 17.48], [1.237, 8.207, 21.816], [3.769, 1.372, 19.47], [7.923, 4.707, 23.347], [2.676, 0.971, 15.731], [-0.136, 4.702, 23.293], [0.902, 4.827, 19.647], [1.123, 1.034, 19.632], [-0.05, 7.886, 16.237], [2.449, 1.126, 17.958], [3.894, 4.497, 19.068], [6.486, 8.201, 21.817], [3.085, 4.648, 16.26], [2.35, 2.958, 21.535], [6.284, 1.236, 19.707], [5.801, 7.824, 16.144], [4.494, 6.094, 14.415], [-0.174, 2.949, 21.337], [5.208, 2.896, 19.177], [7.605, 6.452, 21.525], [9.328, 3.573, 17.055], [5.072, 2.964, 21.336], [6.488, 1.206, 21.817], [2.35, 9.957, 21.524], [5.082, 10.188, 19.224], [5.113, 1.208, 23.284], [10.105, 10.139, 19.177], [5.154, 6.229, 19.266], [7.924, 8.199, 23.345], [0.367, 9.54, 14.981], [7.6, 2.958, 21.531], [2.674, 8.21, 23.342], [9.033, 1.278, 19.434], [3.821, 2.958, 22.922], [0.989, 8.163, 19.787], [1.235, 1.206, 21.818], [3.339, 9.7, 18.264], [2.674, 1.205, 23.343], [6.701, 3.395, 17.689], [-0.177, 9.958, 21.332], [5.115, 8.207, 23.288], [9.62, 0.584, 15.721], [7.394, 8.193, 17.671], [2.673, 4.71, 23.352], [3.822, 6.457, 22.921], [10.014, 6.484, 19.222], [5.073, 9.952, 21.329], [8.879, 4.81, 19.089], [8.938, 6.649, 17.143], [6.217, 4.618, 19.832], [-0.17, 6.452, 21.338], [10.175, 4.328, 13.546], [-0.136, 1.201, 23.291], [7.597, 9.954, 21.535], [1.603, 3.016, 17.921], [5.358, 10.005, 14.783], [8.872, 8.374, 19.127], [3.373, 2.821, 15.558], [7.904, 4.666, 17.28], [5.988, 8.253, 19.472], [0.168, 6.027, 13.29], [2.218, 8.227, 18.405], [5.838, 4.651, 14.422], [0.069, 1.908, 14.618], [5.141, 2.939, 14.88], [7.788, 8.2, 10.999], [3.209, 8.573, 14.722], [2.058, 10.154, 14.514], [0.902, 6.567, 14.957], [-0.036, 1.024, 17.435], [4.368, 2.063, 17.218], [6.684, 6.24, 17.962], [9.819, 7.199, 12.265], [7.741, 1.257, 15.598], [2.617, 5.51, 14.658], [0.85, 9.163, 17.523], [4.997, 8.199, 14.638]]}, "run_times": ["melt and quench of 2 cells with the learned potential PET-MAD, 64 runs (167 atoms): 2,090 to 6,713 s each on 4 vCPUs (AMD EPYC, Intel Xeon).", "r²SCAN relaxation, 127 runs (167 atoms): 114 to 1,337 s each on 16 vCPUs (AMD EPYC, Intel Xeon).", "HSE06 single point, 4 runs (167 atoms): 432 to 1,443 s each on 16 vCPUs (AMD EPYC, Intel Xeon)."]}